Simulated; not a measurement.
{"formula": "Ba2Sr(PO4)2", "space_group": "R-3m", "property": "infrared spectrum", "method": {"name": "r²SCAN, from the harmonic vibrations at Γ and the Born charges", "program": "dft", "known_error": "In our tests of r²SCAN on 200 measured infrared and Raman lines of 41 crystals, half of the frequencies were within 1.6% and nine in ten within 7%, soft ones worst, but no intensity was compared with a measurement."}, "notes": ["By symmetry, the optical modes are 5A1g + 6Eg, seen in Raman spectra alone; 5A2u + 6Eu, seen in infrared spectra alone; and A1u + A2g, seen in neither.", "Only a few kinds of bond are examined in naming a mode's motion, so it may also stretch others.", "The lines are at their harmonic, transverse frequencies. Stability away from Γ wasn't calculated. Intensities are areas, averaged over directions and for a mole of the formula as it's written. A relative one has the largest as 100, and is null where symmetry forbids the line. Brackets give the direction of the field that is absorbed. Only the main shares of the kinetic energy are given.", "The remaining notes are on the crystal's structure and ground state.", "The gap in r²SCAN is typically 20 to 30% too narrow, by our tests."], "caution": "Some of these results are doubtful; see the notes after them.", "values": {"infrared_active_lines": 11, "strongest_line_cm-1": 986, "its_intensity_km_per_mol": 3455, "total_intensity_km_per_mol": 8274, "highest_polar_longitudinal_frequency_cm-1": 1155, "lines": [{"frequency_cm-1": 22, "symmetry": "Eu (⊥ c)", "relative_intensity": 9, "raman_active": false, "kinetic_energy": "Sr 54%, O 42%"}, {"frequency_cm-1": 112, "symmetry": "Eg", "relative_intensity": null, "raman_active": true, "kinetic_energy": "Ba 89%"}, {"frequency_cm-1": 117, "symmetry": "A1g", "relative_intensity": null, "raman_active": true, "kinetic_energy": "Ba 97%"}, {"frequency_cm-1": 123, "symmetry": "Eu (⊥ c)", "relative_intensity": 11, "raman_active": false, "kinetic_energy": "Ba 45%, O 31%, Sr 16%"}, {"frequency_cm-1": 161, "symmetry": "Eg", "relative_intensity": null, "raman_active": true, "kinetic_energy": "O 76%, P 18%", "motion": "shifts PO₄ groups"}, {"frequency_cm-1": 162, "symmetry": "A2u (∥ c)", "relative_intensity": 0, "raman_active": false, "kinetic_energy": "Sr 66%, Ba 32%"}, {"frequency_cm-1": 178, "symmetry": "A2u (∥ c)", "relative_intensity": 17, "raman_active": false, "kinetic_energy": "O 44%, P 20%, Ba 18%", "motion": "shifts PO₄ groups"}, {"frequency_cm-1": 181, "symmetry": "Eg", "relative_intensity": null, "raman_active": true, "kinetic_energy": "O 85%", "motion": "turns PO₄ groups"}, {"frequency_cm-1": 182, "symmetry": "A2g", "relative_intensity": null, "raman_active": false, "kinetic_energy": "O 100%", "motion": "turns PO₄ groups"}, {"frequency_cm-1": 188, "symmetry": "A1u", "relative_intensity": null, "raman_active": false, "kinetic_energy": "O 100%", "motion": "turns PO₄ groups"}, {"frequency_cm-1": 193, "symmetry": "Eu (⊥ c)", "relative_intensity": 16, "raman_active": false, "kinetic_energy": "O 76%", "motion": "turns PO₄ groups"}, {"frequency_cm-1": 205, "symmetry": "A1g", "relative_intensity": null, "raman_active": true, "kinetic_energy": "O 63%, P 35%", "motion": "shifts PO₄ groups"}, {"frequency_cm-1": 404, "symmetry": "Eg", "relative_intensity": null, "raman_active": true, "kinetic_energy": "O 100%", "motion": "bends PO₄ groups"}, {"frequency_cm-1": 421, "symmetry": "Eu (⊥ c)", "relative_intensity": 0, "raman_active": false, "kinetic_energy": "O 100%", "motion": "bends PO₄ groups"}, {"frequency_cm-1": 549, "symmetry": "Eu (⊥ c)", "relative_intensity": 16, "raman_active": false, "kinetic_energy": "O 74%, P 26%", "motion": "bends PO₄ groups"}, {"frequency_cm-1": 552, "symmetry": "A2u (∥ c)", "relative_intensity": 8, "raman_active": false, "kinetic_energy": "O 73%, P 27%", "motion": "bends PO₄ groups"}, {"frequency_cm-1": 558, "symmetry": "Eg", "relative_intensity": null, "raman_active": true, "kinetic_energy": "O 76%, P 24%", "motion": "bends PO₄ groups"}, {"frequency_cm-1": 600, "symmetry": "A1g", "relative_intensity": null, "raman_active": true, "kinetic_energy": "O 81%, P 18%", "motion": "bends PO₄ groups"}, {"frequency_cm-1": 927, "symmetry": "A2u (∥ c)", "relative_intensity": 4, "raman_active": false, "kinetic_energy": "O 96%", "motion": "stretches P–O symmetrically"}, {"frequency_cm-1": 936, "symmetry": "A1g", "relative_intensity": null, "raman_active": true, "kinetic_energy": "O 98%", "motion": "stretches P–O symmetrically"}, {"frequency_cm-1": 981, "symmetry": "Eg", "relative_intensity": null, "raman_active": true, "kinetic_energy": "O 55%, P 45%", "motion": "stretches P–O antisymmetrically"}, {"frequency_cm-1": 986, "symmetry": "Eu (⊥ c)", "relative_intensity": 100, "raman_active": false, "kinetic_energy": "O 55%, P 45%", "motion": "stretches P–O antisymmetrically"}, {"frequency_cm-1": 1066, "symmetry": "A1g", "relative_intensity": null, "raman_active": true, "kinetic_energy": "O 56%, P 44%", "motion": "stretches P–O antisymmetrically"}, {"frequency_cm-1": 1069, "symmetry": "A2u (∥ c)", "relative_intensity": 57, "raman_active": false, "kinetic_energy": "O 62%, P 38%", "motion": "stretches P–O antisymmetrically"}]}, "structure": {"cell": {"a": 5.547, "c": 20.773}, "sites": [["Ba", "6c", 0, 0, 0.2072], ["Sr", "3a", 0, 0, 0], ["P", "6c", 0, 0, 0.4035], ["O", "6c", 0, 0, 0.33], ["O", "18h", 0.1521, 0.8479, 0.5712]], "relaxed_in": "r²SCAN", "starting_structure": "a calculated one from the Materials Project"}, "ground_state": {"method": "r²SCAN", "program": "dft", "energy_above_hull_meV_per_atom": 9, "magnetic_order": "none"}, "notes_on_the_results": {"notes": ["The Born charges, as means over directions and each element's atoms, are 2.84 for Ba, 2.55 for Sr, 3.37 for P and −1.87 for O. A line's dipole needn't follow from the mean Born charges, since their principal values run from −2.91 to −1.29 for O.", "The polar mode at 22 cm⁻¹ is so soft that a small error in the forces would move it far.", "The lowest vibration at Γ, at 22 cm⁻¹, is too near zero to tell whether the crystal would distort."]}, "run_times": {"this_property": ["r²SCAN DFPT Γ-point phonons, permittivity and Born charges with their ground state (13 atoms, 4×4×4 k-mesh, further k-points of its own for the field's response): 22 s on 16 vCPUs (Intel Xeon)."]}}